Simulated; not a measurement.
{"formula": "MgIn2SnAs4", "space_group": "I-42m", "property": "effective masses", "method": {"name": "r²SCAN+rVV10 without spin–orbit coupling or phonons, as the bare bands' conductivity masses, averaged over each edge's carriers at 300 K", "program": "The DFT code and BoltzTraP2 26.3.1", "known_error": "In our tests against HSE06 with spin–orbit coupling, r²SCAN's mean masses were 8% off for the electrons of 12 semiconductors and 13% off for the holes of nine, which were mostly too light."}, "notes": ["A carrier's mass is the harmonic mean over directions.", "The distance to the next band is the least at one k-point, among the states within 0.1 eV of the edge.", "Spin–orbit coupling on its heavy atoms can change the masses markedly."], "caution": "The crystal's structure or ground state is in some doubt; see the notes after the results.", "values": {"electron_mass_mₑ": 0.06, "electron_masses_by_direction_mₑ": {"in the ab plane": 0.059, "along c": 0.062}, "electron_density_of_states_mass_mₑ": 0.055, "effective_density_of_conduction_states_at_300_K_per_cm3": 3.2e+17, "conduction_bottom_at": "Γ", "distance_to_the_next_conduction_band_eV": 1.12, "hole_mass_mₑ": 0.49, "hole_masses_by_direction_mₑ": {"in the ab plane": 0.5, "along c": 0.48}, "hole_density_of_states_mass_mₑ": 1.2, "effective_density_of_valence_states_at_300_K_per_cm3": 3.5e+19, "valence_top_at": "Γ", "distance_to_the_next_valence_band_eV": 0.0}, "structure": {"cell": {"a": 6.076, "c": 12.018}, "sites": [["Mg", "2a", 0, 0, 0], ["In", "4d", 0, 0.5, 0.25], ["Sn", "2b", 0, 0, 0.5], ["As", "8i", 0.2493, 0.2493, 0.1229]], "relaxed_in": "r²SCAN+rVV10", "starting_structure": "a calculated one, made by putting other elements into a structure from the Materials Project or the Crystallography Open Database and relaxing it with the learned potential PET-OMat"}, "ground_state": {"method": "r²SCAN+rVV10", "program": "dft", "energy_above_hull_meV_per_atom": 0, "magnetic_order": "none"}, "notes_on_the_results": {"notes": ["The remaining notes are on the crystal's structure and ground state.", "At its size, the gap in r²SCAN+rVV10 is typically 20 to 40% too narrow, by our tests, and can be under half the real one."]}, "run_times": {"this_property": ["r²SCAN+rVV10 single point with band energies (8 atoms, 5×5×5 k-mesh, bands at 30 k-points): 17 s on 4 vCPUs (AMD EPYC).", "r²SCAN+rVV10 single point with band energies, 5 runs (8 atoms, 5×5×5 k-mesh): from 9 s (bands at 117 k-points) to 28 s (bands at 251 k-points) on 16 vCPUs, summing to 1.7 min.", "BoltzTraP2, band interpolation and Boltzmann transport (8 atoms, 4 bands, 627 irreducible k-points): 16 s on 4 vCPUs (AMD EPYC).", "Together these used 29 vCPU-minutes."]}}